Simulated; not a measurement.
{"series": "Ions by the loss of Me from MMe(OSiH3), in the gas", "what_changes": "the central atom, M", "about": "These values are gathered from the members' own records, and the series may have further members that aren't given here. A pair of members is compared in the methods that have both. The methods disagree on it if two put it in opposite orders, each by more than any stated margin, and it's otherwise too close to tell if one is within that margin. Signs are counted likewise. A percentage is null where the mean size is within the margin. Agreement between methods doesn't show that they're right.", "quantities": [{"quantity": "the threshold at 0 K of dissociative attachment, with the electron on what is lost, in eV", "methods_and_checks": ["A threshold is the least energy that an electron has to bring for the parts at rest, with no barrier or resonance calculated, and a negative one means that the step gives out energy. Single points in PySCF, in a triple-zeta basis with diffuse functions (quadruple zeta for CCSD(T)), on ωB97X-D3(BJ) structures, with a shared spin–orbit shift and, unless the value is vertical, zero-point energy. A member may never have been made. Each ion has the lowest form that any start reached. Other isomers weren't searched for, and may lie lower. Thresholds of attachment aren't checked against measurements."], "members": [{"member": "e⁻ + ZnMe(OSiH3) → Zn(OSiH3) + CH3⁻", "ωB97M-V": 3.26, "PBE0-D3(BJ)": 3.26, "r²SCAN-D4": 3.21, "B2GP-PLYP-D3(BJ)": 3.26, "CCSD(T)": 3.3}, {"member": "e⁻ + AlMe(OSiH3) → Al(OSiH3) + CH3⁻", "ωB97M-V": 1.19, "PBE0-D3(BJ)": 1.55, "r²SCAN-D4": 1.64, "B2GP-PLYP-D3(BJ)": 1.4, "CCSD(T)": 1.28}, {"member": "e⁻ + GaMe(OSiH3) → Ga(OSiH3) + CH3⁻", "ωB97M-V": 0.69, "PBE0-D3(BJ)": 0.91, "r²SCAN-D4": 0.93, "B2GP-PLYP-D3(BJ)": 0.8, "CCSD(T)": 0.69}, {"member": "e⁻ + InMe(OSiH3) → In(OSiH3) + CH3⁻", "ωB97M-V": 0.5, "PBE0-D3(BJ)": 0.65, "r²SCAN-D4": 0.66, "B2GP-PLYP-D3(BJ)": 0.49, "CCSD(T)": 0.43}, {"member": "e⁻ + SiMe(OSiH3) → Si(OSiH3) + CH3⁻", "ωB97M-V": 3.18, "PBE0-D3(BJ)": 3.14, "r²SCAN-D4": 3.06, "B2GP-PLYP-D3(BJ)": 3.12, "CCSD(T)": 3.1}], "agreement": {"margin": 0.05, "all methods": {"on_each_member's_sign": {"agree": 5, "disagree": 0}, "on_each_pair's_order": {"agree": 10, "disagree": 0}}, "PBE0-D3(BJ) against ωB97M-V": {"on_each_member's_sign": {"agree": 5, "disagree": 0}, "on_each_pair's_order": {"agree": 10, "disagree": 0}, "mean_difference": 0.138, "mean_absolute_difference_as_percent_of_the_mean_size": 8.7, "mean_absolute_difference_in_changes_between_members_as_percent_of_their_mean_size": 12.7}, "r²SCAN-D4 against ωB97M-V": {"on_each_member's_sign": {"agree": 5, "disagree": 0}, "on_each_pair's_order": {"agree": 10, "disagree": 0}, "mean_difference": 0.136, "mean_absolute_difference_as_percent_of_the_mean_size": 11.6, "mean_absolute_difference_in_changes_between_members_as_percent_of_their_mean_size": 17.9}, "B2GP-PLYP-D3(BJ) against ωB97M-V": {"on_each_member's_sign": {"agree": 5, "disagree": 0}, "on_each_pair's_order": {"agree": 10, "disagree": 0}, "mean_difference": 0.05, "mean_absolute_difference_as_percent_of_the_mean_size": 4.4, "mean_absolute_difference_in_changes_between_members_as_percent_of_their_mean_size": 8.2}, "CCSD(T) against ωB97M-V": {"on_each_member's_sign": {"agree": 5, "disagree": 0}, "on_each_pair's_order": {"agree": 10, "disagree": 0}, "mean_difference": -0.004, "mean_absolute_difference_as_percent_of_the_mean_size": 3.2, "mean_absolute_difference_in_changes_between_members_as_percent_of_their_mean_size": 5.6}}}, {"quantity": "the threshold at 0 K of dissociative ionisation, in eV", "methods_and_checks": ["A threshold is the least energy that an electron has to bring for the parts at rest, with no barrier or resonance calculated, and a negative one means that the step gives out energy. Single points in PySCF, in a triple-zeta basis with diffuse functions (quadruple zeta for CCSD(T)), on ωB97X-D3(BJ) structures, with a shared spin–orbit shift and, unless the value is vertical, zero-point energy. A member may never have been made. Each ion has the lowest form that any start reached. Other isomers weren't searched for, and may lie lower. The check that follows covers only the members that are marked as within it. On 16 measured thresholds of dissociative ionisation (of halomethanes, three hydrides and three carbonyls), ωB97M-V is off by a mean of 0.25 eV (2.1%), which passes the limit of 3% that was set beforehand, as do its trends."], "members": [{"member": "e⁻ + ZnMe(OSiH3) → Zn(OSiH3)⁺ + CH3 + 2 e⁻", "note": "In ωB97M-V the form found of Zn(OSiH3)⁺ lies 0.60 eV above Zn and SiH3O⁺ (rearranged), so it's at best metastable, and a loose complex of those would be lower.", "ωB97M-V": 12.05, "PBE0-D3(BJ)": 11.95, "r²SCAN-D4": 11.96, "B2GP-PLYP-D3(BJ)": 11.93, "CCSD(T)": 12.05}, {"member": "e⁻ + AlMe(OSiH3) → Al(OSiH3)⁺ + CH3 + 2 e⁻", "ωB97M-V": 10.24, "PBE0-D3(BJ)": 10.3, "r²SCAN-D4": 10.18, "B2GP-PLYP-D3(BJ)": 10.14, "CCSD(T)": 10.25}, {"member": "e⁻ + GaMe(OSiH3) → Ga(OSiH3)⁺ + CH3 + 2 e⁻", "ωB97M-V": 10.45, "PBE0-D3(BJ)": 10.36, "r²SCAN-D4": 10.3, "B2GP-PLYP-D3(BJ)": 10.34, "CCSD(T)": 10.47}, {"member": "e⁻ + InMe(OSiH3) → In(OSiH3)⁺ + CH3 + 2 e⁻", "ωB97M-V": 9.87, "PBE0-D3(BJ)": 9.7, "r²SCAN-D4": 9.62, "B2GP-PLYP-D3(BJ)": 9.76, "CCSD(T)": 9.86}, {"member": "e⁻ + SiMe(OSiH3) → Si(OSiH3)⁺ + CH3 + 2 e⁻", "ωB97M-V": 9.28, "PBE0-D3(BJ)": 9.44, "r²SCAN-D4": 9.35, "B2GP-PLYP-D3(BJ)": 9.25, "CCSD(T)": 9.38}], "agreement": {"margin": 0.05, "all methods": {"on_each_member's_sign": {"agree": 5, "disagree": 0}, "on_each_pair's_order": {"agree": 10, "disagree": 0}}, "PBE0-D3(BJ) against ωB97M-V": {"on_each_member's_sign": {"agree": 5, "disagree": 0}, "on_each_pair's_order": {"agree": 10, "disagree": 0}, "mean_difference": -0.028, "mean_absolute_difference_as_percent_of_the_mean_size": 1.1, "mean_absolute_difference_in_changes_between_members_as_percent_of_their_mean_size": 13.4}, "r²SCAN-D4 against ωB97M-V": {"on_each_member's_sign": {"agree": 5, "disagree": 0}, "on_each_pair's_order": {"agree": 10, "disagree": 0}, "mean_difference": -0.096, "mean_absolute_difference_as_percent_of_the_mean_size": 1.2, "mean_absolute_difference_in_changes_between_members_as_percent_of_their_mean_size": 11.9}, "B2GP-PLYP-D3(BJ) against ωB97M-V": {"on_each_member's_sign": {"agree": 5, "disagree": 0}, "on_each_pair's_order": {"agree": 10, "disagree": 0}, "mean_difference": -0.094, "mean_absolute_difference_as_percent_of_the_mean_size": 0.9, "mean_absolute_difference_in_changes_between_members_as_percent_of_their_mean_size": 3.1}, "CCSD(T) against ωB97M-V": {"on_each_member's_sign": {"agree": 5, "disagree": 0}, "on_each_pair's_order": {"agree": 10, "disagree": 0}, "mean_difference": 0.024, "mean_absolute_difference_as_percent_of_the_mean_size": 0.3, "mean_absolute_difference_in_changes_between_members_as_percent_of_their_mean_size": 3.9}}}, {"quantity": "the threshold at 0 K of dissociative attachment, with the electron on what remains, in eV", "methods_and_checks": ["A threshold is the least energy that an electron has to bring for the parts at rest, with no barrier or resonance calculated, and a negative one means that the step gives out energy. Single points in PySCF, in a triple-zeta basis with diffuse functions (quadruple zeta for CCSD(T)), on ωB97X-D3(BJ) structures, with a shared spin–orbit shift and, unless the value is vertical, zero-point energy. A member may never have been made. Each ion has the lowest form that any start reached. Other isomers weren't searched for, and may lie lower. Thresholds of attachment aren't checked against measurements."], "members": [{"member": "e⁻ + ZnMe(OSiH3) → Zn(OSiH3)⁻ + CH3", "ωB97M-V": 1.19, "PBE0-D3(BJ)": 1.15, "r²SCAN-D4": 1.03, "B2GP-PLYP-D3(BJ)": 1.17, "CCSD(T)": 1.25}, {"member": "e⁻ + GaMe(OSiH3) → Ga(OSiH3)⁻ + CH3", "ωB97M-V": 0.82, "PBE0-D3(BJ)": 0.77, "r²SCAN-D4": 0.66, "B2GP-PLYP-D3(BJ)": 0.83, "CCSD(T)": 0.78}, {"member": "e⁻ + InMe(OSiH3) → In(OSiH3)⁻ + CH3", "ωB97M-V": 0.24, "PBE0-D3(BJ)": 0.16, "r²SCAN-D4": 0.05, "B2GP-PLYP-D3(BJ)": 0.16, "CCSD(T)": 0.15}, {"member": "e⁻ + SiMe(OSiH3) → Si(OSiH3)⁻ + CH3", "ωB97M-V": 2.57, "PBE0-D3(BJ)": 2.2, "r²SCAN-D4": 1.97, "B2GP-PLYP-D3(BJ)": 2.39, "CCSD(T)": 2.38}], "agreement": {"margin": 0.05, "all methods": {"on_each_member's_sign": {"agree": 3, "disagree": 0, "too_close_to_tell": 1}, "on_each_pair's_order": {"agree": 6, "disagree": 0}}, "PBE0-D3(BJ) against ωB97M-V": {"on_each_member's_sign": {"agree": 4, "disagree": 0}, "on_each_pair's_order": {"agree": 6, "disagree": 0}, "mean_difference": -0.135, "mean_absolute_difference_as_percent_of_the_mean_size": 11.2, "mean_absolute_difference_in_changes_between_members_as_percent_of_their_mean_size": 13.9}, "r²SCAN-D4 against ωB97M-V": {"on_each_member's_sign": {"agree": 3, "disagree": 0, "too_close_to_tell": 1}, "on_each_pair's_order": {"agree": 6, "disagree": 0}, "mean_difference": -0.277, "mean_absolute_difference_as_percent_of_the_mean_size": 23.0, "mean_absolute_difference_in_changes_between_members_as_percent_of_their_mean_size": 18.3}, "B2GP-PLYP-D3(BJ) against ωB97M-V": {"on_each_member's_sign": {"agree": 4, "disagree": 0}, "on_each_pair's_order": {"agree": 6, "disagree": 0}, "mean_difference": -0.0675, "mean_absolute_difference_as_percent_of_the_mean_size": 6.0, "mean_absolute_difference_in_changes_between_members_as_percent_of_their_mean_size": 8.6}, "CCSD(T) against ωB97M-V": {"on_each_member's_sign": {"agree": 4, "disagree": 0}, "on_each_pair's_order": {"agree": 6, "disagree": 0}, "mean_difference": -0.065, "mean_absolute_difference_as_percent_of_the_mean_size": 7.9, "mean_absolute_difference_in_changes_between_members_as_percent_of_their_mean_size": 10.9}}}]}